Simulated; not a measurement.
{"formula": "Sc8Co2In", "space_group": "Imm2", "property": "magnetic ground state among collinear orders", "method": {"name": "r²SCAN", "program": "dft", "known_error": "On metals of V to Ni other than oxides and halides in our tests, it told rightly whether a magnet has a net moment or is an antiferromagnet in 82 of 96, made strong magnets' net moments 14% too large on average, and gave moments to 13 of 22 that have no magnetic order. Its competing phases and elements may have used any of our builds. Put on one zero, their energies agreed within 0.13 meV per atom in nine of ten, but about one magnetic run in fifty ended in another state."}, "notes": ["The moments are spins alone, and a site's is that within a sphere whose radius is about 0.4 of its atom's shortest bond.", "A label such as Sc1 counts that element's sites, in the structure's order.", "r²SCAN puts the magnetic metals Cr, Fe and Co too low in energy beside many of their compounds, so one that has been made can seem unstable, most of all where that element is among its competing phases.", "Plain r²SCAN's moments in the antiferromagnetic metals that we tested were about right where the measured ones are large, but 1 to 2 μB too high where those are about 2 μB or less. Plain r²SCAN also gives moments, small or large, to many metals that have no magnetic order."], "caution": "Some of these results are doubtful; see the notes after them.", "values": {"magnetic_order": "antiferromagnetic", "kind_of_order_is_decided_in_this_method": true, "net_moment_μB_per_formula_unit": 0.0, "site_moments_μB": {"Sc1": [0.06, -0.06], "Sc2": [0.06, -0.06], "Sc3": [0.04, -0.04], "Sc4": [0.05, -0.05], "Sc5": [0.05, -0.05], "Co": [1.17, -1.17]}, "list_of_orders": [{"order": "the ground state's order (spins opposed in all of the Co–Co pairs at 4.65 Å, none at 4.90 Å and none at 5.02 Å)", "energy_meV_per_magnetic_atom": -11.8}, {"order": "spins opposed in all of the Co–Co pairs at 4.65 Å, none at 4.90 Å and all at 5.02 Å", "energy_meV_per_magnetic_atom": -2.5}, {"order": "spins opposed in half of the Co–Co pairs at 4.65 Å, none at 4.90 Å and none at 5.02 Å", "energy_meV_per_magnetic_atom": 0.0}, {"order": "parallel spins", "energy_meV_per_magnetic_atom": 0}]}, "structure": {"cell": {"a": 4.899, "b": 14.779, "c": 6.338}, "sites": [["Sc", "2a", 0, 0, 0], ["Sc", "2b", 0, 0.5, 0.2422], ["Sc", "4d", 0, 0.1722, 0.6445], ["Sc", "4d", 0, 0.21, 0.1059], ["Sc", "4d", 0, 0.3893, 0.7824], ["Co", "4d", 0, 0.3292, 0.4056], ["In", "2a", 0, 0, 0.443]], "relaxed_in": "r²SCAN", "starting_structure": "a calculated one from the Alexandria database"}, "ground_state": {"method": "r²SCAN", "program": "dft", "energy_above_hull_meV_per_atom": 60}, "notes_on_the_results": {"notes": ["By their coarse meshes of k-points, the list's energies can be several meV off.", "Spins are opposed in all of the Co–Co pairs at 4.64 Å and in none at 4.90 Å. The spins form alternating (001) layers, 3.2 Å apart.", "This is the lowest state found from 11 collinear starts. The list's distances and energies, per Co, are from rougher runs with fewer k-points, on the structure relaxed from parallel spins. With the two compared states relaxed and with the full k-points, this state lies 13.5 meV per Co below parallel spins. The list leaves out further states, from +4.4 up."]}}